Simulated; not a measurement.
{"formula": "SrCaSi", "space_group": "Pnma", "property": "shifts of the vibrations at Γ with pressure", "method": {"name": "harmonic modes at Γ, from force constants by perturbation theory in r²SCAN, in cells with 2% less and more volume, with the shape and atoms relaxed", "program": "The DFT code, with our own scripts for the modes and their slopes", "known_error": "In our tests on 14 insulators without moments, half of 62 measured slopes, all under 10 cm⁻¹ per GPa, were met within 0.4, and nine in ten within 1.1."}, "notes": ["A Grüneisen parameter is −d ln ν/d ln V, and a slope is that times the frequency over the bulk modulus, both at zero pressure and 0 K.", "In our tests, two codes' Grüneisen parameters differed by up to 0.15 for lines above 170 cm⁻¹, and mostly by up to 0.4 for those from 90 to 150, and none under 90 was compared. For a line near 90 cm⁻¹ that pressure softens fast, they were −5.9 and −4.4.", "Polar modes are taken at their transverse frequencies."], "structure": {"cell": {"a": 8.098, "b": 4.933, "c": 9.097}, "sites": [["Sr", "4c", 0.0222, 0.25, 0.1794], ["Ca", "4c", 0.1475, 0.25, 0.5744], ["Si", "4c", 0.2681, 0.25, 0.895]], "relaxed_in": "r²SCAN", "starting_structure": "a measured one from the Crystallography Open Database"}, "values": {"highest_mode_slope_cm-1_per_GPa": 8.0, "highest_mode_gruneisen_parameter": 1.21, "least_gruneisen_parameter_of_modes_from_50_cm-1": 0.4, "modes": [{"frequency_cm-1": 73, "symmetry": "B3u", "allowed_in": "infrared", "gruneisen_parameter": 1.6, "slope_cm-1_per_GPa": 3.2, "kinetic_energy_and_motion": "Sr 92%"}, {"frequency_cm-1": 76, "symmetry": "Au", "allowed_in": "neither Raman nor infrared", "gruneisen_parameter": 1.8, "slope_cm-1_per_GPa": 3.7, "kinetic_energy_and_motion": "Sr 98%"}, {"frequency_cm-1": 78, "symmetry": "Ag", "allowed_in": "Raman", "gruneisen_parameter": 1.4, "slope_cm-1_per_GPa": 3.0, "kinetic_energy_and_motion": "Sr 96%"}, {"frequency_cm-1": 81, "symmetry": "B1g", "allowed_in": "Raman", "gruneisen_parameter": 1.8, "slope_cm-1_per_GPa": 3.9, "kinetic_energy_and_motion": "Sr 90%"}, {"frequency_cm-1": 88, "symmetry": "B1u", "allowed_in": "infrared", "gruneisen_parameter": 1.5, "slope_cm-1_per_GPa": 3.6, "kinetic_energy_and_motion": "Sr 56%, Ca 36%"}, {"frequency_cm-1": 91, "symmetry": "B2g", "allowed_in": "Raman", "gruneisen_parameter": 1.8, "slope_cm-1_per_GPa": 4.5, "kinetic_energy_and_motion": "Sr 86%"}, {"frequency_cm-1": 91, "symmetry": "B3g", "allowed_in": "Raman", "gruneisen_parameter": 1.2, "slope_cm-1_per_GPa": 3.0, "kinetic_energy_and_motion": "Sr 99%"}, {"frequency_cm-1": 93, "symmetry": "Ag", "allowed_in": "Raman", "gruneisen_parameter": 0.7, "slope_cm-1_per_GPa": 1.7, "kinetic_energy_and_motion": "Sr 85%"}, {"frequency_cm-1": 115, "symmetry": "B2g", "allowed_in": "Raman", "gruneisen_parameter": 1.0, "slope_cm-1_per_GPa": 3.2, "kinetic_energy_and_motion": "Sr 97%"}, {"frequency_cm-1": 120, "symmetry": "Au", "allowed_in": "neither Raman nor infrared", "gruneisen_parameter": 1.0, "slope_cm-1_per_GPa": 3.1, "kinetic_energy_and_motion": "Ca 55%, Si 43%"}, {"frequency_cm-1": 120, "symmetry": "B2u", "allowed_in": "infrared", "gruneisen_parameter": 1.9, "slope_cm-1_per_GPa": 6.2, "kinetic_energy_and_motion": "Sr 43%, Si 32%, Ca 25%"}, {"frequency_cm-1": 125, "symmetry": "B3u", "allowed_in": "infrared", "gruneisen_parameter": 1.5, "slope_cm-1_per_GPa": 5.0, "kinetic_energy_and_motion": "Sr 40%, Ca 39%, Si 21%"}, {"frequency_cm-1": 130, "symmetry": "Ag", "allowed_in": "Raman", "gruneisen_parameter": 0.8, "slope_cm-1_per_GPa": 2.7, "kinetic_energy_and_motion": "Ca 62%, Si 36%"}, {"frequency_cm-1": 140, "symmetry": "B1u", "allowed_in": "infrared", "gruneisen_parameter": 1.0, "slope_cm-1_per_GPa": 3.7, "kinetic_energy_and_motion": "Sr 44%, Si 28%, Ca 28%"}, {"frequency_cm-1": 143, "symmetry": "B3g", "allowed_in": "Raman", "gruneisen_parameter": 0.9, "slope_cm-1_per_GPa": 3.4, "kinetic_energy_and_motion": "Si 51%, Ca 48%"}, {"frequency_cm-1": 161, "symmetry": "B1u", "allowed_in": "infrared", "gruneisen_parameter": 1.0, "slope_cm-1_per_GPa": 4.5, "kinetic_energy_and_motion": "Sr 41%, Ca 34%, Si 25%"}, {"frequency_cm-1": 162, "symmetry": "B1g", "allowed_in": "Raman", "gruneisen_parameter": 0.4, "slope_cm-1_per_GPa": 1.9, "kinetic_energy_and_motion": "Si 56%, Ca 36%"}, {"frequency_cm-1": 163, "symmetry": "B2g", "allowed_in": "Raman", "gruneisen_parameter": 0.8, "slope_cm-1_per_GPa": 3.5, "kinetic_energy_and_motion": "Ca 98%"}, {"frequency_cm-1": 177, "symmetry": "Ag", "allowed_in": "Raman", "gruneisen_parameter": 0.44, "slope_cm-1_per_GPa": 2.1, "kinetic_energy_and_motion": "Ca 65%, Si 22%"}, {"frequency_cm-1": 182, "symmetry": "B3u", "allowed_in": "infrared", "gruneisen_parameter": 1.58, "slope_cm-1_per_GPa": 7.8, "kinetic_energy_and_motion": "Ca 80%; stretches Ca–Si"}, {"frequency_cm-1": 192, "symmetry": "B2g", "allowed_in": "Raman", "gruneisen_parameter": 0.83, "slope_cm-1_per_GPa": 4.3, "kinetic_energy_and_motion": "Ca 72%, Si 17%"}, {"frequency_cm-1": 193, "symmetry": "Ag", "allowed_in": "Raman", "gruneisen_parameter": 1.56, "slope_cm-1_per_GPa": 8.1, "kinetic_energy_and_motion": "Si 71%, Ca 25%; stretches Ca–Si"}, {"frequency_cm-1": 193, "symmetry": "B3u", "allowed_in": "infrared", "gruneisen_parameter": 1.14, "slope_cm-1_per_GPa": 5.9, "kinetic_energy_and_motion": "Si 61%, Ca 38%; stretches Ca–Si"}, {"frequency_cm-1": 201, "symmetry": "B1u", "allowed_in": "infrared", "gruneisen_parameter": 1.21, "slope_cm-1_per_GPa": 6.5, "kinetic_energy_and_motion": "Si 66%, Ca 32%; stretches Ca–Si"}, {"frequency_cm-1": 216, "symmetry": "B2g", "allowed_in": "Raman", "gruneisen_parameter": 1.3, "slope_cm-1_per_GPa": 7.6, "kinetic_energy_and_motion": "Si 91%; stretches Ca–Si"}, {"frequency_cm-1": 219, "symmetry": "Au", "allowed_in": "neither Raman nor infrared", "gruneisen_parameter": 1.71, "slope_cm-1_per_GPa": 10.1, "kinetic_energy_and_motion": "Si 55%, Ca 44%; stretches Ca–Si"}, {"frequency_cm-1": 221, "symmetry": "B2u", "allowed_in": "infrared", "gruneisen_parameter": 1.5, "slope_cm-1_per_GPa": 8.9, "kinetic_energy_and_motion": "Si 50%, Ca 49%; stretches Ca–Si"}, {"frequency_cm-1": 222, "symmetry": "B1g", "allowed_in": "Raman", "gruneisen_parameter": 1.76, "slope_cm-1_per_GPa": 10.6, "kinetic_energy_and_motion": "Ca 55%, Si 42%; stretches Ca–Si"}, {"frequency_cm-1": 223, "symmetry": "B3g", "allowed_in": "Raman", "gruneisen_parameter": 1.64, "slope_cm-1_per_GPa": 9.8, "kinetic_energy_and_motion": "Ca 51%, Si 49%; stretches Ca–Si"}, {"frequency_cm-1": 227, "symmetry": "B1u", "allowed_in": "infrared", "gruneisen_parameter": 1.77, "slope_cm-1_per_GPa": 10.8, "kinetic_energy_and_motion": "Si 54%, Ca 45%; stretches Ca–Si"}, {"frequency_cm-1": 229, "symmetry": "Ag", "allowed_in": "Raman", "gruneisen_parameter": 1.9, "slope_cm-1_per_GPa": 11.7, "kinetic_energy_and_motion": "Si 67%, Ca 32%; stretches Ca–Si"}, {"frequency_cm-1": 245, "symmetry": "B2g", "allowed_in": "Raman", "gruneisen_parameter": 1.28, "slope_cm-1_per_GPa": 8.4, "kinetic_energy_and_motion": "Si 89%; stretches Ca–Si"}, {"frequency_cm-1": 245, "symmetry": "B3u", "allowed_in": "infrared", "gruneisen_parameter": 1.21, "slope_cm-1_per_GPa": 8.0, "kinetic_energy_and_motion": "Si 85%; stretches Ca–Si"}], "bulk_modulus_GPa": 37, "percent_change_of_axes_for_1_percent_of_volume": {"a": 0.39, "b": 0.28, "c": 0.33}}, "ground_state": {"method": "r²SCAN", "program": "dft", "energy_above_hull_meV_per_atom": 0, "magnetic_order": "none"}, "notes_on_the_results": {"notes": ["A separate calculation of its harmonic spectrum, by frozen waves, found no imaginary mode at its own wavevectors.", "The remaining notes are on the crystal's structure and ground state.", "At its size, the gap in r²SCAN is typically 20 to 40% too narrow, by our tests, and can be under half the real one."]}, "run_times": {"this_property": ["r²SCAN relaxation in a fixed cell, 6 runs (12 atoms, 108 k-points): from 7 s (1 step) to 14 s (4 steps) on 16 vCPUs (AMD EPYC), summing to 62 s.", "r²SCAN DFPT Γ-point phonons with their ground state, 3 runs (12 atoms, 108 k-points): 36 to 47 s each on 16 vCPUs (AMD EPYC), summing to 2.0 min.", "Together these used 49 vCPU-minutes."]}}